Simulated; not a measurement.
{"material": "amorphous Zn₀.₆Hf₀.₄O₁.₄ on Si", "family": "amorphous insulators on silicon, germanium and other cubic channels", "design": {"channel": "Si", "host": "Zn", "guest": "Hf", "share": 0.4, "nitrogen": 0}, "what": "one periodic stack of amorphous Zn₀.₆Hf₀.₄O₁.₄ and Si(001), with two interfaces", "formula": "Hf22Zn33O93Si88", "method": "A stack is periodic, with two abrupt interfaces on Si(001), and has no native oxide, interlayer, hydrogen or fixed charge. The insulator has just enough extra anions to take the electrons of the faces' cut bonds. The insulator was melted and quenched between the faces by the learned potential PET-MAD, with every mass set to 25 u, under restraints that keep the channel whole, its back bonds free of anions, the anions apart and the film unpolarised. Then r²SCAN relaxed it for up to about eight steps at one k-point, with the channel's inner planes held, and lined up the two sides by the potentials at their atoms. The insulator's edges are medians over 6 cells of the glass alone, which PET-MAD quenched and r²SCAN relaxed. They are from PBE0 with 1/ε∞ of exact exchange, in one snapshot of PET-MAD's zero-point and 300 K vibrations. The channel's edges are HSE06's at r²SCAN's lattice, with the valence edge raised as spin–orbit coupling raises r²SCAN's. The code is our DFT code, but for the channel's lattice and spin–orbit shift and the glass's ε∞, which are VASP's.", "check_against_measurements": {"summary": "This method failed its check, against internal photoemission from one group on 12 channels and photoemission from seven groups on silicon. Between channels, a change in the insulator's conduction edge over the channel's valence edge was 0.68 eV off (root mean square), where 0.5 was allowed and predicting no change gives 0.70. A change of insulator was 0.69 eV off for electrons, against 0.64, and 0.87 for holes, against 0.92. Without silica, both were about twice as far off as predicting no change. Against internal photoemission, the conduction edges of insulators other than silica lay 0.5 eV too low on silicon, on average, and 0.5 eV too high on germanium. Barriers for holes were 0.7 eV too high on average, and Al₂O₃'s and HfO₂'s on silicon 0.9 to 2.3 eV too high. Nine of the alloy channels weren't compared, SiGe among them. The channel's gap, which the barrier for electrons subtracts, is unchecked, as are the density, the permittivity and the bonds.", "properties": {}}, "caveats": ["The potential feels no long-range field, and it sets where the ions near the interface end up, and so the interface's dipole. Melting eight pairs again in r²SCAN moved their mean barriers by up to 0.7 eV, and the standard errors leave that out.", "A stack has a gap if r²SCAN gives it over 0.3 eV at its one k-point. The others are averaged in, and the mean is unsound if they are the majority.", "By our own rule, a cell is partly crystallised if its cations' strongest Bragg peak is over half a perfect crystal's. Glassy ones have 0.15 to 0.4 of it, and some lie between.", "The hybrid's gaps of these glasses can miss those of real films by about 2 eV either way. Silica's is 9.9 eV against a measured 8.9 (Afanas'ev and Stesmans, 2000)."], "this_stack": {"electron_barrier_ev": 0.114, "hole_barrier_ev": 3.382, "r2scan_gap_at_one_k_point_ev": 0.92}, "mean_of_all_stacks": {"electron_barrier_ev": 0.155, "hole_barrier_ev": 3.345, "percent_with_a_gap": 100.0}, "partly_crystallised": false, "strongest_bragg_peak_of_the_cations": 0.192, "mean_atom_of_the_channel_faces": {"bonds_to_insulator_anions": 2.0, "bonds_to_insulator_cations": 0.0, "bonds_along_the_face": 0.0, "share_with_under_four_bonds": 0.0}, "largest_force_left_ev_angstrom": 0.044, "quench_ps": 15.0, "structure_from_learned_potential": {"lattice_angstrom": [[10.88, 0.0, 0.0], [0.0, 10.88, 0.0], [0.0, 0.0, 31.436]], "sites_fractional": [["Si", 0.9798, 0.9757, 0.4353], ["Si", 0.2776, 0.2655, 0.4365], ["Si", 0.9742, 0.4752, 0.4287], ["Si", 0.2688, 0.7605, 0.436], ["Si", 0.4712, 0.9762, 0.4284], ["Si", 0.7638, 0.2698, 0.4339], ["Si", 0.4793, 0.4822, 0.4283], ["Si", 0.758, 0.7775, 0.4352], ["Si", 0.1277, 0.3687, 0.3917], ["Si", 0.3697, 0.1252, 0.3882], ["Si", 0.1234, 0.8687, 0.3924], ["Si", 0.3674, 0.6231, 0.3883], ["Si", 0.6232, 0.3711, 0.3884], ["Si", 0.8739, 0.1224, 0.3928], ["Si", 0.6215, 0.875, 0.3886], ["Si", 0.8637, 0.6252, 0.3913], ["Si", 0.0003, 0.2456, 0.3478], ["Si", 0.243, 0.9973, 0.3468], ["Si", 0.9972, 0.7469, 0.3478], ["Si", 0.2446, 0.497, 0.3461], ["Si", 0.4989, 0.2465, 0.3456], ["Si", 0.7493, 0.0019, 0.3469], ["Si", 0.4985, 0.7462, 0.3461], ["Si", 0.7459, 0.5002, 0.346], ["Si", 0.125, 0.125, 0.3028], ["Si", 0.375, 0.375, 0.3028], ["Si", 0.125, 0.625, 0.3028], ["Si", 0.375, 0.875, 0.3028], ["Si", 0.625, 0.125, 0.3028], ["Si", 0.875, 0.375, 0.3028], ["Si", 0.625, 0.625, 0.3028], ["Si", 0.875, 0.875, 0.3028], ["Si", 0.0, 0.0, 0.2596], ["Si", 0.25, 0.25, 0.2596], ["Si", 0.0, 0.5, 0.2596], ["Si", 0.25, 0.75, 0.2596], ["Si", 0.5, 0.0, 0.2596], ["Si", 0.75, 0.25, 0.2596], ["Si", 0.5, 0.5, 0.2596], ["Si", 0.75, 0.75, 0.2596], ["Si", 0.125, 0.375, 0.2163], ["Si", 0.375, 0.125, 0.2163], ["Si", 0.125, 0.875, 0.2163], ["Si", 0.375, 0.625, 0.2163], ["Si", 0.625, 0.375, 0.2163], ["Si", 0.875, 0.125, 0.2163], ["Si", 0.625, 0.875, 0.2163], ["Si", 0.875, 0.625, 0.2163], ["Si", 0.0, 0.25, 0.173], ["Si", 0.25, 0.0, 0.173], ["Si", 0.0, 0.75, 0.173], ["Si", 0.25, 0.5, 0.173], ["Si", 0.5, 0.25, 0.173], ["Si", 0.75, 0.0, 0.173], ["Si", 0.5, 0.75, 0.173], ["Si", 0.75, 0.5, 0.173], ["Si", 0.125, 0.125, 0.1298], ["Si", 0.375, 0.375, 0.1298], ["Si", 0.125, 0.625, 0.1298], ["Si", 0.375, 0.875, 0.1298], ["Si", 0.625, 0.125, 0.1298], ["Si", 0.875, 0.375, 0.1298], ["Si", 0.625, 0.625, 0.1298], ["Si", 0.875, 0.875, 0.1298], ["Si", 0.0019, 0.0003, 0.0879], ["Si", 0.2537, 0.2468, 0.0872], ["Si", 0.9994, 0.5011, 0.0862], ["Si", 0.2526, 0.7501, 0.0848], ["Si", 0.4989, 0.0019, 0.0838], ["Si", 0.7466, 0.2552, 0.084], ["Si", 0.5034, 0.4988, 0.0838], ["Si", 0.7469, 0.7549, 0.0869], ["Si", 0.1293, 0.373, 0.046], ["Si", 0.3789, 0.1335, 0.0393], ["Si", 0.1304, 0.8836, 0.0432], ["Si", 0.3778, 0.626, 0.0403], ["Si", 0.6325, 0.3827, 0.035], ["Si", 0.8795, 0.1268, 0.0456], ["Si", 0.6256, 0.8767, 0.0404], ["Si", 0.8779, 0.6357, 0.0446], ["Si", 0.0253, 0.2296, 0.0035], ["Si", 0.2339, 0.0241, 0.9974], ["Si", 0.9813, 0.7836, 0.002], ["Si", 0.2579, 0.4842, 0.0005], ["Si", 0.4726, 0.2857, 0.9931], ["Si", 0.7756, 0.9894, 0.0015], ["Si", 0.5263, 0.727, 0.9962], ["Si", 0.7506, 0.5388, 0.9947], ["Zn", 0.3259, 0.5602, 0.5803], ["O", 0.6331, 0.2054, 0.7512], ["O", 0.6345, 0.6291, 0.9816], ["Zn", 0.1133, 0.884, 0.9255], ["Zn", 0.8008, 0.8556, 0.5301], ["Zn", 0.7538, 0.3764, 0.5185], ["O", 0.9728, 0.277, 0.7313], ["Zn", 0.9386, 0.9856, 0.8471], ["Hf", 0.0136, 0.5528, 0.9301], ["O", 0.5394, 0.5541, 0.468], ["Zn", 0.9041, 0.7457, 0.7897], ["Hf", 0.2099, 0.3833, 0.8548], ["O", 0.3931, 0.2004, 0.7838], ["O", 0.042, 0.328, 0.6349], ["Zn", 0.6129, 0.4455, 0.6909], ["O", 0.7797, 0.5492, 0.5187], ["Zn", 0.9322, 0.6237, 0.5116], ["O", 0.819, 0.3297, 0.5755], ["Hf", 0.0414, 0.2025, 0.9059], ["O", 0.0727, 0.2363, 0.8394], ["Zn", 0.7131, 0.0474, 0.7717], ["O", 0.2328, 0.7034, 0.4809], ["Hf", 0.6914, 0.7365, 0.7269], ["Zn", 0.2298, 0.2693, 0.5446], ["O", 0.7999, 0.032, 0.5338], ["Hf", 0.6076, 0.6243, 0.522], ["Hf", 0.5498, 0.2929, 0.8079], ["O", 0.5937, 0.2006, 0.8588], ["O", 0.6061, 0.2388, 0.6154], ["O", 0.761, 0.3267, 0.6817], ["O", 0.3027, 0.8431, 0.7901], ["Zn", 0.356, 0.3824, 0.6594], ["Zn", 0.6424, 0.0815, 0.51], ["O", 0.2681, 0.5712, 0.8463], ["O", 0.1132, 0.6835, 0.7762], ["Hf", 0.6581, 0.1648, 0.6799], ["O", 0.1123, 0.1492, 0.5704], ["O", 0.2386, 0.1993, 0.4806], ["Hf", 0.0661, 0.9856, 0.542], ["Zn", 0.4417, 0.3727, 0.5172], ["O", 0.2743, 0.9637, 0.9515], ["O", 0.03, 0.8599, 0.8142], ["O", 0.1721, 0.5291, 0.9616], ["O", 0.0271, 0.7753, 0.657], ["O", 0.2803, 0.4421, 0.5364], ["O", 0.207, 0.7094, 0.5976], ["Hf", 0.0256, 0.7218, 0.594], ["O", 0.3924, 0.0184, 0.7278], ["O", 0.5807, 0.4443, 0.5449], ["Zn", 0.1803, 0.2131, 0.7873], ["O", 0.2442, 0.9436, 0.5371], ["O", 0.7996, 0.0647, 0.7117], ["O", 0.1204, 0.5446, 0.6978], ["O", 0.6989, 0.7628, 0.4833], ["Zn", 0.2131, 0.6687, 0.663], ["O", 0.0165, 0.6524, 0.8766], ["Zn", 0.3525, 0.0627, 0.5072], ["Hf", 0.9722, 0.0929, 0.7407], ["O", 0.9769, 0.286, 0.9592], ["Hf", 0.438, 0.6149, 0.8182], ["O", 0.7048, 0.2408, 0.4812], ["Zn", 0.7498, 0.6748, 0.6258], ["Zn", 0.9584, 0.4386, 0.593], ["O", 0.4654, 0.7804, 0.9532], ["O", 0.0335, 0.5409, 0.4697], ["O", 0.258, 0.8094, 0.7013], ["O", 0.9879, 0.91, 0.7232], ["O", 0.2317, 0.2385, 0.9028], ["O", 0.8019, 0.093, 0.6355], ["Hf", 0.4023, 0.8789, 0.9058], ["O", 0.3704, 0.8718, 0.443], ["O", 0.1903, 0.3866, 0.7905], ["O", 0.0321, 0.091, 0.6715], ["O", 0.0379, 0.7414, 0.9559], ["O", 0.7471, 0.8641, 0.7702], ["O", 0.5067, 0.0402, 0.4737], ["Zn", 0.6586, 0.4028, 0.6002], ["O", 0.5237, 0.0169, 0.9071], ["O", 0.7666, 0.8097, 0.6686], ["O", 0.7641, 0.3601, 0.8014], ["O", 0.8702, 0.8746, 0.445], ["O", 0.305, 0.0439, 0.6332], ["O", 0.845, 0.5246, 0.9545], ["Hf", 0.3907, 0.0095, 0.7956], ["O", 0.3482, 0.5507, 0.6426], ["O", 0.4364, 0.8203, 0.6179], ["O", 0.8763, 0.8839, 0.988], ["O", 0.6975, 0.751, 0.5705], ["Hf", 0.1432, 0.8576, 0.754], ["O", 0.8541, 0.1925, 0.8844], ["O", 0.8648, 0.6651, 0.7362], ["O", 0.2349, 0.8137, 0.8854], ["O", 0.4437, 0.6729, 0.5492], ["Zn", 0.7971, 0.3251, 0.7432], ["O", 0.8712, 0.3729, 0.4453], ["Zn", 0.3994, 0.7398, 0.7406], ["O", 0.7605, 0.9444, 0.8637], ["O", 0.7355, 0.0586, 0.9583], ["Hf", 0.6528, 0.8241, 0.8279], ["O", 0.3615, 0.5814, 0.762], ["Zn", 0.3312, 0.8091, 0.564], ["Zn", 0.1915, 0.5329, 0.7567], ["Hf", 0.9137, 0.9328, 0.6613], ["Hf", 0.7018, 0.0874, 0.8982], ["O", 0.8815, 0.0951, 0.7966], ["Hf", 0.4566, 0.1449, 0.6005], ["Zn", 0.7914, 0.15, 0.5785], ["O", 0.0309, 0.0188, 0.4813], ["Zn", 0.0888, 0.3726, 0.6977], ["Zn", 0.4896, 0.6623, 0.6443], ["O", 0.1242, 0.1244, 0.9835], ["O", 0.5383, 0.0414, 0.655], ["Zn", 0.3839, 0.2015, 0.7218], ["Zn", 0.5822, 0.872, 0.5874], ["O", 0.5182, 0.7774, 0.6953], ["O", 0.4131, 0.2066, 0.5398], ["O", 0.3935, 0.3271, 0.8524], ["O", 0.6259, 0.546, 0.6369], ["Hf", 0.1669, 0.1747, 0.6351], ["O", 0.0454, 0.5588, 0.5569], ["O", 0.3873, 0.3723, 0.451], ["Zn", 0.9017, 0.2382, 0.6553], ["O", 0.9733, 0.7935, 0.5336], ["Zn", 0.1754, 0.5581, 0.5077], ["O", 0.5643, 0.9838, 0.8042], ["O", 0.0323, 0.019, 0.8989], ["O", 0.3442, 0.0367, 0.8566], ["O", 0.5506, 0.7293, 0.7811], ["O", 0.5018, 0.2342, 0.9459], ["O", 0.3133, 0.276, 0.61], ["O", 0.6566, 0.5534, 0.7342], ["Zn", 0.9615, 0.6313, 0.6888], ["O", 0.0594, 0.4141, 0.8914], ["O", 0.4988, 0.3031, 0.6879], ["O", 0.3653, 0.3894, 0.984], ["O", 0.5414, 0.0208, 0.562], ["Zn", 0.7208, 0.5346, 0.7952], ["Hf", 0.4087, 0.1822, 0.8928], ["Zn", 0.8901, 0.2608, 0.8285], ["O", 0.2366, 0.2661, 0.691], ["Hf", 0.3997, 0.9255, 0.6727], ["O", 0.9875, 0.9245, 0.5987], ["O", 0.4922, 0.7667, 0.86], ["O", 0.149, 0.0538, 0.7644], ["Hf", 0.1438, 0.7193, 0.8425], ["O", 0.5531, 0.4773, 0.817], ["O", 0.9085, 0.5932, 0.625], ["O", 0.7684, 0.6789, 0.8255]]}, "structure_after_r2scan": {"lattice_angstrom": [[10.88, 0.0, 0.0], [0.0, 10.88, 0.0], [0.0, 0.0, 31.436]], "sites_fractional": [["Si", 0.9782, 0.9749, 0.436], ["Si", 0.2781, 0.2637, 0.4358], ["Si", 0.9753, 0.4739, 0.4287], ["Si", 0.2699, 0.7604, 0.4369], ["Si", 0.4714, 0.9748, 0.4277], ["Si", 0.7659, 0.2698, 0.4339], ["Si", 0.4804, 0.4805, 0.4281], ["Si", 0.7592, 0.7758, 0.4349], ["Si", 0.1282, 0.3679, 0.3917], ["Si", 0.3702, 0.1239, 0.3878], ["Si", 0.1227, 0.868, 0.3938], ["Si", 0.3677, 0.6227, 0.3891], ["Si", 0.6246, 0.3704, 0.3886], ["Si", 0.8744, 0.1216, 0.3933], ["Si", 0.6225, 0.8733, 0.3886], ["Si", 0.8653, 0.6242, 0.3916], ["Si", 0.0001, 0.2453, 0.3476], ["Si", 0.2421, 0.9959, 0.3469], ["Si", 0.9977, 0.7473, 0.3479], ["Si", 0.2451, 0.4971, 0.3461], ["Si", 0.4992, 0.2466, 0.3454], ["Si", 0.7496, 0.0015, 0.3468], ["Si", 0.498, 0.7454, 0.346], ["Si", 0.7464, 0.5003, 0.3459], ["Si", 0.125, 0.125, 0.3028], ["Si", 0.375, 0.375, 0.3028], ["Si", 0.125, 0.625, 0.3028], ["Si", 0.375, 0.875, 0.3028], ["Si", 0.625, 0.125, 0.3028], ["Si", 0.875, 0.375, 0.3028], ["Si", 0.625, 0.625, 0.3028], ["Si", 0.875, 0.875, 0.3028], ["Si", 0.0, 0.0, 0.2596], ["Si", 0.25, 0.25, 0.2596], ["Si", 0.0, 0.5, 0.2596], ["Si", 0.25, 0.75, 0.2596], ["Si", 0.5, 0.0, 0.2596], ["Si", 0.75, 0.25, 0.2596], ["Si", 0.5, 0.5, 0.2596], ["Si", 0.75, 0.75, 0.2596], ["Si", 0.125, 0.375, 0.2163], ["Si", 0.375, 0.125, 0.2163], ["Si", 0.125, 0.875, 0.2163], ["Si", 0.375, 0.625, 0.2163], ["Si", 0.625, 0.375, 0.2163], ["Si", 0.875, 0.125, 0.2163], ["Si", 0.625, 0.875, 0.2163], ["Si", 0.875, 0.625, 0.2163], ["Si", 0.0, 0.25, 0.173], ["Si", 0.25, 0.0, 0.173], ["Si", 0.0, 0.75, 0.173], ["Si", 0.25, 0.5, 0.173], ["Si", 0.5, 0.25, 0.173], ["Si", 0.75, 0.0, 0.173], ["Si", 0.5, 0.75, 0.173], ["Si", 0.75, 0.5, 0.173], ["Si", 0.125, 0.125, 0.1298], ["Si", 0.375, 0.375, 0.1298], ["Si", 0.125, 0.625, 0.1298], ["Si", 0.375, 0.875, 0.1298], ["Si", 0.625, 0.125, 0.1298], ["Si", 0.875, 0.375, 0.1298], ["Si", 0.625, 0.625, 0.1298], ["Si", 0.875, 0.875, 0.1298], ["Si", 0.0027, 0.9997, 0.0879], ["Si", 0.2539, 0.246, 0.0876], ["Si", 0.9998, 0.5003, 0.0869], ["Si", 0.2534, 0.7495, 0.0853], ["Si", 0.4997, 0.0011, 0.0843], ["Si", 0.7472, 0.2543, 0.0844], ["Si", 0.504, 0.498, 0.084], ["Si", 0.7478, 0.7543, 0.0871], ["Si", 0.1284, 0.3721, 0.0468], ["Si", 0.3799, 0.1324, 0.0399], ["Si", 0.132, 0.8821, 0.0433], ["Si", 0.378, 0.6257, 0.0409], ["Si", 0.6334, 0.3811, 0.0352], ["Si", 0.8794, 0.1265, 0.0457], ["Si", 0.6259, 0.8766, 0.0407], ["Si", 0.8798, 0.6343, 0.0454], ["Si", 0.0266, 0.2282, 0.0044], ["Si", 0.2357, 0.0238, 0.9982], ["Si", 0.9822, 0.7819, 0.003], ["Si", 0.2586, 0.4824, 0.0023], ["Si", 0.4724, 0.2841, 0.9946], ["Si", 0.7768, 0.9876, 0.0023], ["Si", 0.5278, 0.7257, 0.9977], ["Si", 0.7515, 0.5378, 0.9965], ["Zn", 0.3244, 0.5537, 0.5808], ["O", 0.634, 0.1995, 0.7514], ["O", 0.6369, 0.6292, 0.9829], ["Zn", 0.1157, 0.8819, 0.9269], ["Zn", 0.8027, 0.852, 0.5282], ["Zn", 0.7584, 0.3741, 0.5179], ["O", 0.9759, 0.2734, 0.7323], ["Zn", 0.9421, 0.9831, 0.8475], ["Hf", 0.0141, 0.5494, 0.9318], ["O", 0.5397, 0.5497, 0.4687], ["Zn", 0.9088, 0.7417, 0.7887], ["Hf", 0.2117, 0.3814, 0.8551], ["O", 0.3926, 0.1953, 0.7839], ["O", 0.0445, 0.325, 0.6348], ["Zn", 0.6175, 0.4403, 0.6901], ["O", 0.7837, 0.547, 0.522], ["Zn", 0.9354, 0.6212, 0.511], ["O", 0.8215, 0.3255, 0.5758], ["Hf", 0.0445, 0.2006, 0.9068], ["O", 0.0766, 0.2344, 0.8398], ["Zn", 0.7157, 0.0416, 0.7712], ["O", 0.2374, 0.7046, 0.4828], ["Hf", 0.6943, 0.7313, 0.7268], ["Zn", 0.2296, 0.2655, 0.5424], ["O", 0.7905, 0.0266, 0.5354], ["Hf", 0.6101, 0.6197, 0.5221], ["Hf", 0.5508, 0.2895, 0.8085], ["O", 0.5953, 0.1979, 0.8591], ["O", 0.6119, 0.2304, 0.6138], ["O", 0.7647, 0.3207, 0.6815], ["O", 0.3052, 0.8384, 0.7913], ["Zn", 0.3583, 0.3775, 0.6595], ["Zn", 0.6421, 0.0777, 0.5081], ["O", 0.2715, 0.5692, 0.8469], ["O", 0.1138, 0.6802, 0.7769], ["Hf", 0.6619, 0.1588, 0.6798], ["O", 0.1156, 0.1456, 0.5706], ["O", 0.2392, 0.1975, 0.4804], ["Hf", 0.0706, 0.9814, 0.5421], ["Zn", 0.4431, 0.3698, 0.5158], ["O", 0.278, 0.9648, 0.952], ["O", 0.0323, 0.8562, 0.8147], ["O", 0.1717, 0.5271, 0.9634], ["O", 0.0321, 0.7686, 0.6571], ["O", 0.2812, 0.4383, 0.5363], ["O", 0.2102, 0.7043, 0.5975], ["Hf", 0.0291, 0.7162, 0.5935], ["O", 0.396, 0.0112, 0.728], ["O", 0.5834, 0.4387, 0.5442], ["Zn", 0.1863, 0.2103, 0.7876], ["O", 0.2477, 0.9408, 0.5373], ["O", 0.8031, 0.0608, 0.7122], ["O", 0.1219, 0.5389, 0.698], ["O", 0.6992, 0.7563, 0.483], ["Zn", 0.2146, 0.6639, 0.6631], ["O", 0.0205, 0.6488, 0.8778], ["Zn", 0.355, 0.0602, 0.5062], ["Hf", 0.9758, 0.0893, 0.741], ["O", 0.9786, 0.2846, 0.9597], ["Hf", 0.44, 0.6128, 0.8182], ["O", 0.7075, 0.2386, 0.4814], ["Zn", 0.7529, 0.6707, 0.6245], ["Zn", 0.9605, 0.4347, 0.5921], ["O", 0.4665, 0.7779, 0.9543], ["O", 0.0365, 0.5388, 0.4699], ["O", 0.2618, 0.8037, 0.7019], ["O", 0.9933, 0.9061, 0.723], ["O", 0.2344, 0.2364, 0.9034], ["O", 0.805, 0.087, 0.6358], ["Hf", 0.4057, 0.8753, 0.9065], ["O", 0.3709, 0.8726, 0.4447], ["O", 0.1923, 0.3847, 0.791], ["O", 0.0347, 0.0882, 0.6717], ["O", 0.0384, 0.7385, 0.9567], ["O", 0.7502, 0.859, 0.7701], ["O", 0.5078, 0.0413, 0.4727], ["Zn", 0.6594, 0.3986, 0.5991], ["O", 0.5266, 0.0136, 0.9078], ["O", 0.7717, 0.8043, 0.6688], ["O", 0.7654, 0.3544, 0.8011], ["O", 0.8684, 0.8747, 0.448], ["O", 0.3061, 0.0397, 0.6335], ["O", 0.845, 0.5205, 0.9559], ["Hf", 0.3939, 0.0042, 0.796], ["O", 0.3507, 0.5462, 0.6432], ["O", 0.4373, 0.8165, 0.6177], ["O", 0.8775, 0.882, 0.989], ["O", 0.6982, 0.7493, 0.5705], ["Hf", 0.1473, 0.8532, 0.7545], ["O", 0.857, 0.1894, 0.8847], ["O", 0.867, 0.6585, 0.7361], ["O", 0.2369, 0.8108, 0.8865], ["O", 0.4474, 0.6645, 0.551], ["Zn", 0.7997, 0.3182, 0.7429], ["O", 0.8724, 0.3732, 0.4473], ["Zn", 0.4046, 0.7346, 0.7397], ["O", 0.7632, 0.9402, 0.8644], ["O", 0.7379, 0.0557, 0.9586], ["Hf", 0.657, 0.8198, 0.8285], ["O", 0.3628, 0.5789, 0.7624], ["Zn", 0.3335, 0.8019, 0.5616], ["Zn", 0.1928, 0.5298, 0.7564], ["Hf", 0.9193, 0.9271, 0.6612], ["Hf", 0.7046, 0.084, 0.8985], ["O", 0.8839, 0.0907, 0.7969], ["Hf", 0.4565, 0.141, 0.5999], ["Zn", 0.78, 0.147, 0.5791], ["O", 0.0293, 0.0181, 0.4825], ["Zn", 0.0904, 0.3667, 0.6971], ["Zn", 0.4922, 0.6582, 0.6421], ["O", 0.1254, 0.1233, 0.9844], ["O", 0.5401, 0.0376, 0.6553], ["Zn", 0.3882, 0.1947, 0.7214], ["Zn", 0.5815, 0.8686, 0.5861], ["O", 0.5229, 0.7717, 0.6944], ["O", 0.4134, 0.2052, 0.5399], ["O", 0.3951, 0.3228, 0.8523], ["O", 0.6289, 0.5416, 0.6366], ["Hf", 0.1692, 0.171, 0.6345], ["O", 0.0485, 0.5552, 0.5571], ["O", 0.3875, 0.3706, 0.451], ["Zn", 0.9034, 0.2333, 0.6527], ["O", 0.9747, 0.7907, 0.5341], ["Zn", 0.1801, 0.5545, 0.5063], ["O", 0.5676, 0.9787, 0.8046], ["O", 0.0348, 0.0168, 0.8997], ["O", 0.3491, 0.0332, 0.8568], ["O", 0.5532, 0.726, 0.781], ["O", 0.5003, 0.2315, 0.9471], ["O", 0.3153, 0.2724, 0.6103], ["O", 0.6581, 0.548, 0.7342], ["Zn", 0.9625, 0.6251, 0.6882], ["O", 0.0631, 0.4118, 0.8925], ["O", 0.5029, 0.2972, 0.6871], ["O", 0.3658, 0.3882, 0.9853], ["O", 0.5325, 0.0146, 0.561], ["Zn", 0.7221, 0.5287, 0.7953], ["Hf", 0.4107, 0.1792, 0.8936], ["Zn", 0.8931, 0.2568, 0.8286], ["O", 0.2398, 0.2613, 0.6912], ["Hf", 0.4019, 0.9208, 0.6721], ["O", 0.9934, 0.9198, 0.5993], ["O", 0.4971, 0.7624, 0.8606], ["O", 0.1514, 0.0495, 0.7652], ["Hf", 0.146, 0.7168, 0.8435], ["O", 0.5539, 0.474, 0.8176], ["O", 0.9111, 0.5889, 0.6251], ["O", 0.7718, 0.6746, 0.8244]]}, "definitions": "The barrier for holes is the channel's valence edge less the insulator's, and that for electrons is the insulator's conduction edge less the channel's. By our own rule, the glass's valence edge passes over one filled level for every 20 anions, which in oxides usually puts it 0.2 to 0.7 eV under the highest, and with nitrogen can put it further. Its conduction edge passes over up to as many empty levels that are spread over fewer than ten atoms.", "run_times": ["r²SCAN and HSE06 on the channel's crystal in our DFT code (8 atoms): 26 s on 16 vCPUs (Intel Xeon).", "melt, quench and vibrations of the glass with PET-MAD, 6 runs (120 atoms): 1,424 to 3,411 s each on 4 vCPUs (AMD EPYC, Intel Xeon).", "r²SCAN relaxation of the glass in our DFT code, 6 runs (120 atoms): 256 to 557 s each on 16 vCPUs (AMD EPYC, Intel Xeon).", "levels of the glass in our DFT code, once with HSE06 and twice with dielectric-dependent PBE0, 6 runs (120 atoms): 662 to 1,218 s each on 16 vCPUs (AMD EPYC, Intel Xeon).", "melt and quench of the insulator on the channel with PET-MAD, 10 runs (236 atoms): 957 to 4,387 s each on 16 vCPUs (AMD EPYC, Intel Xeon).", "r²SCAN relaxation of the stack in our DFT code, 10 runs (236 atoms): 171 to 645 s each on 16 vCPUs (AMD EPYC, Intel Xeon)."]}